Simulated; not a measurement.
{"material": "amorphous Si₇₆H₁₀N₇O₇ at 2.179 g/cm³", "family": "covalent amorphous films", "design": {"base": "Si", "second": "N", "second_percent": 7, "third": "O", "third_percent": 7, "fourth": "H", "fourth_percent": 10, "packing": 92}, "nominal_atomic_percent": {"H": 10.0, "N": 7.0, "O": 7.0, "Si": 76.0}, "method": "One cell of this glass, which learned potentials quenched from the melt and DFT then relaxed. One cell's values scatter about the glass's. Springs hindered gas molecules from forming while it was hot, and O from bonding to C or H. The density is an input. So fast a quench leaves far more dangling bonds than a real film has, and the composition may really crystallise or unmix. VASP then calculated the cells in r²SCAN+rVV10 at one k-point, without spin. A cell counts as relaxed if no force is over 0.15 eV/Å. A learned potential proposes how the ions follow a strain or a field, and directions in which it slides are pinned. That can leave one cell's modulus a fifth too high. The moduli are Voigt's averages, an upper bound. Neighbours are counted within 0.4 Å of the sum of their covalent radii but not across four-membered rings, and their means are over the atoms other than hydrogen. The mean bond length averages each kind of bond's median, and leaves out bonds to hydrogen. The formation energy is from the elements' crystals and molecules, whose runs had their own cutoff and k-meshes, with no correction. The electrons' responses are plain r²SCAN's. The spectrum is of independent electrons on a finer mesh, with the empty bands raised by HSE06's shift. The index is at 633 nm, from ε∞ in a finite field, with that spectrum's dispersion. A defect's absorption can pull a cell's index below √ε∞.", "check_against_measurements": {"summary": "Against measurements on deposited films, at their measured densities, this method's mean error, and its root-mean-square error in a change, were: Young's modulus 15% high and 31% (9 cases, and 4 with no value); index 31% high and 76% (10 cases, and 7 with no value); dielectric constant κ 4% low and 23% (13 cases, and 1 with no value). Over amorphous materials of all sorts, they were 1% high and 2% for 50 bond lengths, and 1% high and 13% for 53 coordination numbers. The index did no better than predicting no change. No formation energy or thermal conductivity was compared.", "properties": {"Young's modulus": {"bar": "missed, with an error in a change of 31%, against a bar of 22% and 143% for predicting no change", "least_change_taken_as_resolved": "37%"}, "dielectric constant κ": {"bar": "missed, with an error in a change of 23%, against a bar of 15% and 40% for predicting no change", "least_change_taken_as_resolved": "27%"}, "mean bond length": {"bar": "missed, with an error in a change of 2.7% among films, against a bar of 2% and 22% for predicting no change", "least_change_taken_as_resolved": "4%"}, "mean coordination number": {"bar": "missed, with an error in a change of 13% (15% among films), against a bar of 10% and 69% for predicting no change", "least_change_taken_as_resolved": "17%"}}, "failed": {"refractive index": "an error in a change of 76%, against a bar of 3.5% and 18% for predicting no change"}}, "atoms_in_the_cell": {"H": 10, "N": 8, "O": 7, "Si": 80}, "density_g_per_cm3": 2.179, "youngs_modulus_gpa": 89.35, "mean_coordination": 3.747, "mean_bond_length_angstrom": 2.216, "formation_energy_ev_per_atom": -0.185, "pressure_gpa": 0.548, "bulk_modulus_gpa": 61.811, "shear_modulus_gpa": 35.482, "hse06_gap_between_levels_at_gamma_ev": 0.398, "failures": ["It gave no response to a field. Its gap in r²SCAN is under 0.25 eV, which is too narrow for a finite field."], "structure_from_the_learned_potential": {"cubic_cell_side_angstrom": 12.365, "positions_angstrom": {"H": [[11.549, 0.238, 6.028], [10.089, 1.291, 9.317], [10.498, 9.147, 9.051], [0.903, 0.624, 10.586], [1.958, 11.794, 8.271], [3.819, 8.09, 3.388], [0.429, 0.949, 2.889], [0.833, 9.718, 3.385], [10.765, 10.595, 7.201], [10.621, 8.952, 5.685]], "N": [[8.877, 10.546, 3.503], [2.595, 0.133, 8.618], [5.341, 5.532, 10.146], [7.209, 3.685, 11.11], [5.691, 5.326, 0.475], [10.022, 0.867, 3.947], [8.996, 12.359, 6.443], [4.351, 3.243, 11.341]], "O": [[2.405, 9.33, 1.484], [2.712, 11.661, 2.68], [0.944, 11.46, 0.791], [3.479, 11.252, 0.155], [11.234, 11.216, 2.368], [12.186, 9.075, 1.219], [11.117, 10.885, 11.999]], "Si": [[11.701, 5.82, 2.673], [3.838, 6.144, 9.454], [4.311, 6.395, 0.77], [6.816, 4.593, 1.644], [1.759, 3.216, 1.038], [3.914, 0.631, 7.597], [6.196, 10.064, 0.087], [11.899, 3.771, 3.8], [7.521, 2.918, 9.561], [2.298, 0.88, 10.148], [6.019, 12.1, 7.926], [9.324, 12.107, 9.643], [6.475, 6.883, 9.963], [1.129, 2.251, 3.032], [3.126, 3.069, 10.084], [6.8, 6.079, 7.739], [11.914, 10.669, 1.004], [11.082, 4.367, 10.111], [5.634, 4.4, 11.365], [10.264, 0.892, 5.676], [9.995, 2.483, 0.885], [6.115, 12.27, 11.585], [7.201, 0.624, 9.693], [8.362, 3.953, 0.064], [1.064, 6.597, 11.135], [1.83, 4.93, 9.627], [3.872, 2.384, 0.441], [9.878, 7.017, 3.393], [12.247, 6.52, 6.666], [12.017, 3.488, 12.203], [3.127, 12.302, 5.538], [7.272, 10.96, 4.168], [1.699, 7.431, 5.399], [10.069, 7.721, 9.254], [8.374, 9.212, 0.231], [8.565, 3.726, 4.789], [3.855, 11.059, 3.736], [6.963, 7.764, 3.718], [1.337, 6.734, 3.183], [12.271, 4.223, 6.105], [11.816, 5.761, 0.367], [8.768, 7.245, 7.36], [7.959, 5.653, 3.519], [4.605, 9.064, 6.673], [2.39, 10.942, 1.273], [6.266, 3.721, 7.725], [3.992, 2.965, 7.928], [5.711, 9.897, 8.559], [2.708, 2.108, 4.748], [8.559, 7.436, 11.025], [3.863, 0.297, 11.739], [1.065, 8.758, 2.264], [10.206, 3.139, 6.522], [3.293, 7.543, 11.252], [12.049, 6.357, 9.139], [5.187, 8.852, 10.654], [3.227, 5.722, 5.809], [2.226, 3.686, 6.469], [5.628, 2.577, 2.054], [6.752, 2.569, 5.686], [9.771, 2.918, 8.836], [2.688, 5.193, 2.006], [4.899, 7.204, 2.871], [4.234, 5.1, 3.821], [4.611, 6.82, 7.303], [5.811, 11.013, 2.359], [7.79, 9.338, 7.528], [9.972, 2.524, 3.291], [8.73, 8.981, 2.632], [10.341, 7.487, 5.671], [7.314, 0.235, 5.962], [4.908, 2.872, 4.227], [9.77, 5.603, 11.682], [6.627, 9.192, 5.506], [9.497, 11.112, 11.738], [9.408, 11.072, 7.565], [9.821, 11.874, 2.875], [8.945, 0.396, 0.95], [2.756, 9.734, 5.406], [6.658, 0.633, 1.361]]}}, "structure_relaxed_by_dft": {"cubic_cell_side_angstrom": 12.365, "positions_angstrom": {"H": [[11.569, 0.283, 6.06], [10.434, 0.691, 9.82], [10.495, 9.119, 9.063], [0.899, 0.635, 10.609], [2.061, 11.699, 8.327], [3.827, 8.121, 3.442], [0.418, 0.927, 2.877], [0.788, 9.709, 3.429], [10.778, 10.554, 7.191], [10.543, 8.936, 5.672]], "N": [[8.871, 10.525, 3.487], [2.571, 0.169, 8.593], [5.318, 5.55, 10.128], [7.19, 3.707, 11.103], [5.699, 5.356, 0.459], [10.025, 0.853, 3.942], [9.005, 12.326, 6.441], [4.321, 3.262, 11.335]], "O": [[2.428, 9.362, 1.546], [2.72, 11.738, 2.658], [0.948, 11.444, 0.775], [3.492, 11.258, 0.149], [11.231, 11.193, 2.357], [12.218, 9.056, 1.221], [11.108, 10.852, 12.002]], "Si": [[11.719, 5.814, 2.662], [3.815, 6.209, 9.457], [4.314, 6.411, 0.78], [6.817, 4.598, 1.623], [1.752, 3.23, 1.054], [3.93, 0.654, 7.617], [6.229, 10.122, 0.056], [11.902, 3.754, 3.77], [7.499, 2.979, 9.533], [2.29, 0.885, 10.144], [6.038, 12.125, 7.943], [9.373, 12.001, 9.683], [6.466, 6.902, 9.947], [1.136, 2.221, 3.028], [3.1, 3.071, 10.061], [6.739, 6.086, 7.724], [11.921, 10.648, 0.997], [11.048, 4.418, 10.1], [5.611, 4.418, 11.35], [10.26, 0.882, 5.677], [9.99, 2.475, 0.859], [6.138, 12.33, 11.525], [7.299, 0.669, 9.658], [8.372, 3.962, 0.047], [1.057, 6.639, 11.148], [1.857, 4.976, 9.687], [3.852, 2.385, 0.442], [9.886, 6.975, 3.384], [12.229, 6.519, 6.659], [12.014, 3.446, 12.192], [3.178, 12.272, 5.566], [7.265, 10.943, 4.163], [1.678, 7.451, 5.412], [10.033, 7.701, 9.257], [8.365, 9.176, 0.265], [8.531, 3.702, 4.73], [3.872, 11.097, 3.685], [6.965, 7.739, 3.75], [1.349, 6.729, 3.196], [12.248, 4.234, 6.068], [11.81, 5.73, 0.366], [8.75, 7.16, 7.354], [7.954, 5.638, 3.494], [4.614, 9.099, 6.676], [2.401, 10.966, 1.273], [6.22, 3.738, 7.703], [3.957, 2.987, 7.903], [5.746, 9.903, 8.568], [2.715, 2.075, 4.739], [8.518, 7.437, 11.032], [3.866, 0.298, 11.722], [1.075, 8.767, 2.301], [10.168, 3.182, 6.439], [3.297, 7.591, 11.272], [12.073, 6.389, 9.141], [5.187, 8.891, 10.663], [3.198, 5.714, 5.807], [2.195, 3.662, 6.424], [5.625, 2.595, 2.039], [6.742, 2.548, 5.684], [9.599, 3.428, 8.658], [2.688, 5.206, 2.005], [4.883, 7.22, 2.905], [4.225, 5.103, 3.828], [4.576, 6.852, 7.279], [5.829, 11.056, 2.329], [7.82, 9.306, 7.542], [9.969, 2.513, 3.269], [8.732, 8.938, 2.65], [10.311, 7.458, 5.664], [7.319, 0.209, 5.958], [4.905, 2.862, 4.213], [9.756, 5.63, 11.703], [6.637, 9.175, 5.533], [9.477, 11.039, 11.785], [9.425, 11.034, 7.57], [9.819, 11.857, 2.863], [8.945, 0.387, 0.939], [2.785, 9.769, 5.366], [6.659, 0.672, 1.311]]}}, "run_times": ["melt and quenches on learned NEPs in LAMMPS, and an anneal on PET-MAD-S 1.6, 6 runs (105 to 108 atoms): 3,809 to 4,463 s each on 4 vCPUs (AMD EPYC).", "r²SCAN+rVV10 relaxation in VASP, 6 runs (105 to 108 atoms): 704 to 1,943 s each on 16 vCPUs (AMD EPYC, Intel Xeon).", "r²SCAN response to a field in VASP, 3 runs (105 to 108 atoms): 1,631 to 4,186 s each on 16 vCPUs (AMD EPYC).", "r²SCAN+rVV10 force constants in VASP, 3 runs (105 to 108 atoms): 809 to 1,386 s each on 16 vCPUs (AMD EPYC).", "r²SCAN+rVV10 elastic constants in VASP, 6 runs (105 to 108 atoms): 846 to 1,785 s each on 16 vCPUs (AMD EPYC, Intel Xeon).", "HSE06 levels in VASP, 4 runs (105 to 108 atoms): 172 to 218 s each on 16 vCPUs (AMD EPYC).", "r²SCAN optical spectrum in VASP, 4 runs (105 to 108 atoms): 563 to 827 s each on 16 vCPUs (AMD EPYC, Intel Xeon).", "r²SCAN response to a field in VASP (again, by damped steps, as the Born charges had missed their sum rule) (105 atoms): 3,901 s on 16 vCPUs (AMD EPYC).", "r²SCAN response to a field in VASP, with no result: 116 s on 16 vCPUs (AMD EPYC)."]}